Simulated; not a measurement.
{"formula": "GaN", "space_group": "P6_3mc", "property": "the phonon spectrum, its stability, and the vibrational entropy and zero-point energy", "method": {"name": "harmonic phonons, starting from the crystal as relaxed in r²SCAN", "program": "dft", "settings": {"functional": "PBEsol"}, "run_in": "PBEsol", "as_run": ["The crystal was first relaxed again in that method, from 11.37 to 11.37 Å³ per atom.", "The LO–TO splitting is from Born charges and ε∞ found by perturbation theory with PBEsol."], "by_quantity": ["standard entropy: PBEsol, harmonic, at 298 K, on the crystal relaxed again in that", "heat capacity: PBEsol, harmonic, at constant volume, at 298 K, on the crystal relaxed again in that", "highest phonon at Γ without LO–TO splitting: PBEsol, harmonic, on the crystal relaxed again in that"], "in_general": "Force constants come from frozen waves, after relaxing the crystal again if the functional is another, and the LO–TO splitting from Born charges. Anharmonicity is left out, so a structure that heat keeps stable can have imaginary modes. Soft modes depend strongly on the cell, and therefore on the functional. Nine in ten simple crystals' entropies lie within 6% of measured ones (76 tests; CRC Handbook; Robie and Hemingway, 1995). The DFT code gives the forces and Born charges. Our own scripts find the force constants and frequencies at the calculated wavevectors. phonopy interpolates between them, and the scripts sum over its modes."}, "notes": ["Harmonic phonons with PBEsol, by frozen waves at 8 distinct wavevectors, interpolated by phonopy from a superlattice that is at least 10 Å across. The crystal was first relaxed again in that method, from 11.37 to 11.37 Å³ per atom. The LO–TO splitting is from Born charges and ε∞ found by perturbation theory with PBEsol.", "Dispersion: every mode's frequency in cm⁻¹ along three lines from Γ, in the reciprocal axes of the conventional cell, up to the wave that doubles the primitive cell. A point with * is interpolated. At ζ = 0 the modes have the field of a long wave along that line."], "structure": {"cell": {"a": 3.183, "c": 5.183}, "sites": [["Ga", "2b", "1/3", "2/3", 0], ["N", "2b", "1/3", "2/3", 0.3769]], "relaxed_in": "r²SCAN", "starting_structure": "a calculated one from the Materials Project"}, "values": {"has_no_imaginary_phonon_by_PBEsol": true, "lowest_optical_phonon_at_Γ_(negative_if_imaginary)_by_PBEsol_in_cm⁻¹": 136, "highest_phonon_at_Γ_without_the_LO_shift_by_PBEsol_in_cm⁻¹": 678, "lowest_phonon_among_the_waves_that_double_the_cell_(negative_if_imaginary)_by_PBEsol_in_cm⁻¹": 104, "most_imaginary_phonon_(negative_or_0_if_there_is_none)_by_PBEsol_in_cm⁻¹": 0, "top_of_the_phonon_spectrum_by_PBEsol_in_cm⁻¹": 717, "mean_phonon_frequency_by_PBEsol_in_cm⁻¹": 412, "ratio_of_the_lowest_phonon_gap's_upper_edge_to_its_lower_(1_if_there_is_no_gap)_by_PBEsol": 1.56, "zero-point_energy_by_PBEsol_in_meV_per_atom": 76.6, "vibrational_entropy_at_298_K_by_PBEsol_in_J/(K·mol_of_atoms)": 16.4, "harmonic_heat_capacity_at_298_K_by_PBEsol_in_J/(K·mol_of_atoms)": 17.7}, "notes_on_the_results": {"notes": ["Structure in PBEsol: {\"group\": \"P6_3mc\", \"cell\": {\"a\": 3.182, \"c\": 5.185}, \"sites\": [[\"Ga\", \"2b\", \"1/3\", \"2/3\", 0], [\"N\", \"2b\", \"1/3\", \"2/3\", 0.3767]]} Neighbours: Ga has 4 N at 1.95 Å [GaN₄ tetrahedron]. N has 4 Ga at 1.95 Å. The shortest Ga–Ga distance is 3.18 Å.", "Stability: no mode is imaginary at the wavevectors that were calculated, and the interpolation finds none between them, though it can miss a weak instability to a uniform strain.", "At Γ the optical modes are at 136 (×2), 327, 522, 545 (×2), 554 (×2) and 678 cm⁻¹. That is without the field of a longitudinal wave, with which the highest is 717 cm⁻¹. No mode elsewhere is higher.", "On the zone's boundary, where a wave doubles the cell, the lowest mode at each point is 104 cm⁻¹ at A, 133 cm⁻¹ at M and 164 cm⁻¹ at L. The softest has 86% of its kinetic energy on Ga and 14% on N, and moves the atoms mostly perpendicular to c. Ga moves furthest.", "Branches, with each element's share of their kinetic energy: 6 from 0 to 334 cm⁻¹ (93% Ga); 6 from 522 to 717 cm⁻¹ (93% N). The gap between them is 188 cm⁻¹ wide, and the frequency of its upper edge is 1.56 times that of its lower edge.", "The mean frequency is 412 cm⁻¹. By element it is 237 for Ga and 586 for N. At 298 K the root-mean-square displacement along one axis, averaged over all directions, is 0.059 Å for Ga and 0.063 Å for N.", "The zero-point energy is 76.6 meV per atom, and the vibrational free energy, with it, is 55 meV per atom at 298 K, −21 at 600 K and −175 at 1000 K. At 298 K the entropy is 16.4 and the heat capacity at constant volume 17.7 J/(K·mol of atoms), which is 71% of 3R. These leave out anharmonicity and thermal expansion.", "Along (ζ, 0, 0), ζ = 0: 0 (×3), 136 (×2), 327, 522, 545, 554 (×2), 678, 717; ζ = 1/8*: 56, 65, 109, 149, 170, 317, 527, 552, 564, 576, 674, 713; ζ = 1/4*: 110, 112, 171, 202, 226, 296, 542, 563, 583, 615, 666, 703; ζ = 3/8*: 129, 157, 185, 240, 270, 302, 563, 566, 594, 631, 661, 688; ζ = 1/2: 134, 179, 189, 229, 300, 310, 564, 576, 596, 627, 661, 680.", "Along (ζ, ζ, 0), ζ = 0: as above; ζ = 1/6: 127, 136, 189, 218, 231, 292, 548, 574, 591, 621, 663, 698; ζ = 1/4*: 175, 182, 223, 228, 269, 292, 575, 597, 616, 622, 656, 680; ζ = 1/3: 205 (×2), 211, 248, 278 (×2), 598 (×2), 632, 635 (×2), 672; ζ = 1/2: 134, 179, 189, 229, 300, 310, 564, 576, 596, 627, 661, 680.", "Along (0, 0, ζ), ζ = 0: 0 (×3), 136 (×2), 327, 545 (×2), 554 (×2), 678, 711; ζ = 1/8*: 31 (×2), 64, 135 (×2), 321, 545 (×2), 553 (×2), 680, 710; ζ = 1/4*: 59 (×2), 125, 129 (×2), 302, 546 (×2), 552 (×2), 684, 707; ζ = 3/8*: 84 (×2), 119 (×2), 182, 272, 547 (×2), 550 (×2), 690, 702; ζ = 1/2: 104 (×4), 231 (×2), 549 (×4), 696 (×2)."]}, "run_times": {"this_calculation": ["PBEsol single point, 19 runs: from 1 s (4 atoms, 245 k-points) to 20 s (12 atoms, 6×6×6 k-mesh) on 4 vCPUs (Intel Xeon), summing to 3.3 min.", "PBEsol single point, 7 runs (24 atoms, 108 k-points): 13 to 20 s each on 16 vCPUs (Intel Xeon), summing to 1.8 min.", "PBEsol relaxation (4 atoms, 245 k-points, 4 steps): 3 s on 4 vCPUs (Intel Xeon).", "PBEsol single point with band energies, 2 runs (4 atoms, 245 k-points): 2 s (bands at 125 k-points) and 2 s (bands at 3 k-points) on 4 vCPUs (Intel Xeon).", "PBEsol DFPT permittivity and Born charges with their ground state (4 atoms, 486 k-points, 1,152-point k-mesh for the field's response in a reduced basis): 36 s on 4 vCPUs (Intel Xeon).", "phonopy, phonon spectrum and thermal properties from given force constants (4 atoms): 2 s on 4 vCPUs (AMD EPYC).", "phonopy, phonon dispersion from given force constants (4 atoms): 2 s on 4 vCPUs (AMD EPYC).", "Together these used 45 vCPU-minutes."]}}